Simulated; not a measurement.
{"formula": "USn3", "space_group": "Pm-3m", "property": "orbital make-up of the electronic states", "method": {"name": "r²SCAN, with Löwdin's projections of the states", "program": "our DFT code", "known_error": "In our tests on 61 crystals, our DFT code and VASP agreed within 0.05 eV on a centre and 1 point on a share nine times in ten, but another choice of orbitals often changes a share by 10 to 60% of itself, and typically moves a centre by 0.1 eV, or by 0.3 for an early metal's d and 0.7 for a metal's p."}, "notes": ["Our DFT code projects the states on free atoms' orbitals, made orthogonal by Löwdin's method, and our own script averages over energy, so counts and shares are approximate.", "A shell's centre is the mean energy of the middle 80% of its filled states, over all its element's atoms, and its marks are the means around their 10% and 90% points. Its count includes its share of the bonds, so a formally empty shell has one too.", "Energies are from the Fermi level, and states are counted down to −12 eV, or −17 for U 6d, Sn 5s and Sn 5p. A shell may have gaps between its marks, so its centre is a mean and needn't be a level. Weight in a distant band can pull a mark far out, and the centre too.", "In reality the 5f states of U are much changed by spin–orbit coupling and by correlation, which are left out, so their figures are only a rough guide.", "Densities of states are of both spins, and are converged to about 5%, except beside narrow peaks and in dips. Those at the Fermi level are averaged over about 0.1 eV, so beside a steep edge they take in its tail.", "The rest of the states lies in shells that aren't named, such as most elements' outer s, or in no orbital, as between the atoms. Most metals' empty p shells aren't projected on, so their neighbours' counts and shares take in part of that weight.", "The d shell of U is wide enough to take in part of the neighbours' states, so its weight in the filled states and at the Fermi level can be too high.", "These states are calculated without spin–orbit coupling, which would split Sn 5p.", "The remaining notes are on the crystal's structure and ground state.", "A partly filled 5f shell has several states in r²SCAN, and a calculation can end in one that is up to 0.1 eV per atom above the lowest, with another gap and another ranking of the magnetic orders. In our tests, r²SCAN's volumes for metals with moments on uranium ran from 4% too small to 7% too large.", "DFT can miss strong correlation in the 5f bands of uranium, so the real states at the Fermi level may be quite different.", "r²SCAN can give a metal moments that are too large, or that the real one lacks, and can choose the wrong order."], "caution": "The crystal's structure or ground state is in some doubt; see the notes after the results.", "structure": {"cell": {"a": 4.672}, "sites": [["U", "1a", 0, 0, 0], ["Sn", "3c", 0, 0.5, 0.5]], "relaxed_in": "r²SCAN", "starting_structure": "a measured one from the Crystallography Open Database"}, "values": {"filled_shells": {"U 6d": {"electrons_per_atom": 2.8, "centre_eV": -3.47, "lower_mark_eV": -8.0, "upper_mark_eV": -0.8}, "U 5f": {"electrons_per_atom": 3.1, "centre_eV": -0.99, "lower_mark_eV": -2.1, "upper_mark_eV": -0.3}, "Sn 5s": {"electrons_per_atom": 1.4, "centre_eV": -7.27, "lower_mark_eV": -10.0, "upper_mark_eV": -2.6}, "Sn 5p": {"electrons_per_atom": 2.4, "centre_eV": -3.2, "lower_mark_eV": -7.9, "upper_mark_eV": -0.8}}, "states_at_the_fermi_level_per_eV_per_atom": 0.75, "mean_states_per_eV_per_atom_in_ranges_from_the_fermi_level": {"−1.5 to 0 eV": 0.8, "−0.3 to 0 eV": 0.66, "0 to 0.3 eV": 0.68, "0 to 1.5 eV": 1.31}, "shares_at_the_fermi_level_percent": {"U 5f": 42, "Sn 5p": 32, "U 6d": 15, "Sn 5s": 7, "the rest": 4}, "states_at_the_fermi_level_per_eV_per_atom_of_its_element": {"U 6d": 0.44, "U 5f": 1.27, "Sn 5s": 0.068, "Sn 5p": 0.32}}, "ground_state": {"method": "r²SCAN", "program": "our DFT code", "energy_above_hull_meV_per_atom": 0, "magnetic_order": "antiferromagnetic"}, "notes_on_the_results": {"notes": ["Within 1.5 eV of the Fermi level the density of states, per eV and atom and averaged over about 0.1 eV, is highest (2.46) at the upper end of that range. Within 1.5 eV of the Fermi level it is lowest (0.48) at −0.35 eV.", "The remaining notes are on the crystal's structure and ground state.", "The ground state's moments on uranium are the spins alone, without the orbital moments that spin–orbit coupling brings. The real moments on uranium, and their order, may be quite different, and in many such metals they vanish.", "In its magnetic order, a distortion strains the crystal by up to 0.2%, which is averaged out in the structure that is given."]}, "run_times": {"this_property": ["Our DFT code, r²SCAN single point with density of states (8 atoms, 256 k-points, 1,372-point k-mesh for the density of states, spin-polarised): 20 s on 16 vCPUs (AMD EPYC)."]}}